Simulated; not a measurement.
{"formula": "RhPdPt4", "space_group": "Fddd", "property": "Bader charges", "method": {"name": "r²SCAN, with Bader's analysis of the density", "program": "our DFT code", "known_error": "In our tests on over 100 crystals, our DFT code's and VASP's mean charges of an element differed by 0.01 e in the median, and by about 0.3 e at most, in perchlorates, where our DFT code's match a calculation with all the electrons."}, "notes": ["A Bader charge is not an oxidation state: in a salt it's usually smaller, and in an alloy it also counts how the atoms share the space.", "Our own script averages the atoms' charges, and gives any maximum of the density on a bond between two like atoms of a non-metal or metalloid to those atoms.", "Electrons between the atoms, as in an electride, count as an atom's unless the density has a maximum there.", "The values leave out spin–orbit coupling.", "The remaining notes are on the crystal's structure and ground state.", "The magnetic orders were compared without spin–orbit coupling, which is strong on Rh, and can change which is lowest.", "r²SCAN can give a metal moments that are too large, or that the real one lacks, and can choose the wrong order."], "structure": {"origin_choice": 2, "cell": {"a": 5.519, "b": 7.856, "c": 16.618}, "sites": [["Rh", "8a", 0.125, 0.125, 0.125], ["Pd", "8b", 0.125, 0.125, 0.625], ["Pt", "16g", 0.125, 0.125, 0.2911], ["Pt", "16g", 0.125, 0.125, 0.4569]], "relaxed_in": "r²SCAN", "starting_structure": "a calculated one from the Alexandria database"}, "values": {"mean_charges_e": {"Rh": 0.27, "Pd": 0.14, "Pt": -0.1}, "mean_basin_volumes_Å3": {"Rh": 13.6, "Pd": 13.6, "Pt": 15.7}}, "ground_state": {"method": "r²SCAN", "program": "our DFT code", "energy_above_hull_meV_per_atom": 14, "magnetic_order": "ferromagnetic"}, "run_times": {"this_property": ["Our DFT code, r²SCAN single point with Bader charges (12 atoms, 495 k-points, spin-polarised): 79 s on 16 vCPUs (AMD EPYC)."]}}